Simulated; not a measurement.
{"formula": "Zn2SnTa2O8", "space_group": "C2/c", "property": "effective masses", "method": {"name": "r²SCAN without spin–orbit coupling or phonons, as the bare bands' conductivity masses, averaged over each edge's carriers at 300 K", "program": "The DFT code and BoltzTraP2 26.3.1"}, "notes": ["A carrier's mass is the harmonic mean over directions.", "The distance to the next band is the least at one k-point, among the states within 0.1 eV of the edge.", "Coordinates of k are in the reciprocal axes of the conventional cell.", "The remaining notes are on the crystal's structure and ground state.", "The gap in r²SCAN is typically 20 to 30% too narrow, by our tests."], "caution": "Some of these results are doubtful; see the notes after them.", "values": {"electron_mass_mₑ": 5.1, "electron_masses_by_direction_mₑ": {"at 5° from a": 4.4, "along b": 4.5, "at 5° from the normal to the ab plane": 7.3}, "electron_density_of_states_mass_mₑ": 7.4, "effective_density_of_conduction_states_at_300_K_per_cm3": 5.1e+20, "conduction_bottom_at": "zone-boundary point k = (1, 0, 0)", "distance_to_the_next_conduction_band_eV": 0.01, "hole_mass_mₑ": 5.4, "hole_masses_by_direction_mₑ": {"at 16° from c": 3.0, "at 16° from the normal to the bc plane": 6.8, "along b": 14}, "hole_density_of_states_mass_mₑ": 7.2, "effective_density_of_valence_states_at_300_K_per_cm3": 4.9e+20, "valence_top_at": "near k = (1, 0.31, 0)", "distance_to_the_next_valence_band_eV": 0.07}, "structure": {"cell": {"a": 20.809, "b": 5.871, "c": 5.381, "beta": 92.55}, "sites": [["Zn", "8f", 0.2211, 0.151, 0.2226], ["Sn", "4e", 0, 0.185, 0.25], ["Ta", "8f", 0.126, 0.3408, 0.7149], ["O", "8f", 0.0692, 0.1136, 0.6157], ["O", "8f", 0.0822, 0.4126, 0.0193], ["O", "8f", 0.1825, 0.3877, 0.4173], ["O", "8f", 0.199, 0.1496, 0.8539]], "relaxed_in": "r²SCAN", "starting_structure": "a calculated one from the Materials Project"}, "ground_state": {"method": "r²SCAN", "program": "dft", "energy_above_hull_meV_per_atom": 73, "magnetic_order": "none"}, "notes_on_the_results": {"on_the_method": {"known_error": "We have no test on bands as narrow as its electrons' and holes', whose masses depend strongly on the functional, and whose real carriers often hop as small polarons."}}, "run_times": {"this_property": ["r²SCAN single point with band energies, 5 runs (26 atoms, 36 k-points): from 12 s (bands at 49 k-points) to 38 s (bands at 320 k-points) on 16 vCPUs (AMD EPYC), summing to 2.1 min.", "r²SCAN single point with band energies (26 atoms, 36 k-points, bands at 2 k-points): 17 s on 4 vCPUs (AMD EPYC).", "BoltzTraP2, band interpolation and Boltzmann transport (26 atoms, 6 bands, 496 irreducible k-points): 7 s on 4 vCPUs (AMD EPYC).", "Together these used 35 vCPU-minutes."]}}